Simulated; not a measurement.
{"formula": "Y2TiNbSi2", "space_group": "P-4m2", "property": "electron–phonon coupling and superconductivity", "method": {"name": "An attempt at harmonic phonons and their coupling to the electrons by linear response in r²SCAN, without spin–orbit coupling, and then at the isotropic Eliashberg equations, with an assumed μ* of 0.13, the conventional value (arXiv:cond-mat/9604124), which we take at the phonons' root mean square energy", "program": "dft", "known_error": "In our tests on 39 superconductors it gave 0.3 to 5.5 times the measured transition temperature, and typically 1.3 times, on 20 its λ was typically 1.5 times the value inferred from experiment, and a few metals that hardly superconduct, or don't, got transitions of up to 12 K."}, "notes": ["The remaining notes are on the crystal's structure and ground state.", "r²SCAN can give a metal moments that are too large, or that the real one lacks, and can choose the wrong order."], "values": {"electron_phonon_coupling_lambda": null, "superconducting_temperature_K": null}, "structure": {"cell": {"a": 4.004, "c": 7.738}, "sites": [["Y", "2g", 0, 0.5, 0.3481], ["Ti", "1a", 0, 0, 0], ["Nb", "1b", 0.5, 0.5, 0], ["Si", "2g", 0, 0.5, 0.764]], "relaxed_in": "r²SCAN", "starting_structure": "a calculated one from the Open Quantum Materials Database"}, "ground_state": {"method": "r²SCAN", "program": "dft", "energy_above_hull_meV_per_atom": 8, "magnetic_order": "antiferromagnetic"}, "notes_on_the_results": {"notes": ["No value is given. The ground state has moments, which a run in PBEsol didn't keep, and this calculation is of the crystal without them.", "Its Fermi surface has features that are too fine for the mesh. There were 3 runs, in which the phonons' mesh, the k-points and the Fermi surface's mesh stood for supercells of the following widths. At 11, 33 and 89 Å, the Fermi surface wasn't well resolved, and λ was 0.30. At 11, 33 and 133 Å, the same happened. At 11, 33 and 178 Å, the same happened. No larger mesh was tried, by our limits on a calculation's memory and time. The run's numbers follow all the same. They may be far off.", "The DFT code relaxed the crystal again in r²SCAN, where its volume is 0.1% larger. Linear response gave its harmonic phonons and their coupling to the electrons, on a mesh that stands for a supercell 11 Å wide. The electrons' smearing of 0.4 eV, with which the phonons were calculated, can hide a weak charge-density wave. For the sums over the Fermi surface, the phonons and their coupling were interpolated onto a much denser mesh.", "Coupling: λ = 0.30, with 0.62 states per eV per atom at r²SCAN's Fermi level. The phonons that couple have a logarithmic mean of 19.0 meV and a root mean square of 22.3 meV, so λ⟨ω²⟩ = 150 meV². That product goes inversely as the mass of the atoms that move, so it weighs light atoms most, and compares the strength of scattering only between crystals of like masses. The highest phonon is 39.6 meV.", "Phonons under 17.5 meV give half of λ. By wavevector, the 39% of the zone that couples most strongly gives half. The three lowest of the 18 branches give 29%. By the atoms that move, Y gives 0.14, Ti gives 0.05, Nb gives 0.06 and Si gives 0.06.", "Transition: the isotropic Eliashberg equations give none down to 0.1 K with an assumed repulsion of μ* = 0.13, and 0.10 K with 0.10.", "The coupling makes the electrons 1 + λ = 1.30 times as heavy, and with that their heat capacity over the temperature is γ = 11.35 mJ/(mol K²) per formula unit. The bands alone give a plasma energy of E = 2.3 eV and a Fermi speed of v = 0.27 × 10⁶ m/s, in the mean over directions. With no isotropic transition, no gap, penetration depth or coherence length is given.", "With an eighth of the points on the mesh for the Fermi surface, λ comes out within 1%. The density of states on the mesh for the Fermi surface is 11% below the converged one, so λ is probably about as much too low. The figure that is given for the states at the Fermi level is the converged one, and not the mesh's. These numbers are from the run at 11, 33 and 178 Å. At q = (0, 0, 0.5), q = (0.5, 0, 0.5) and q = (0.5, 0.5, 0.5) in the reciprocal axes of the cell that is given, where a distortion would double the primitive cell, the phonons are merely interpolated, so an instability there could be missed."]}, "run_times": {"this_property": ["r²SCAN single point, 2 runs (6 atoms): 5 s (64 k-points) and 13 s (720 k-points) on 4 vCPUs (Intel Xeon).", "r²SCAN relaxation (6 atoms, 294 k-points, 5 steps): 13 s on 4 vCPUs (Intel Xeon).", "r²SCAN DFPT electron–phonon coupling with its ground state, Boltzmann resistivity and Eliashberg equations (6 atoms, 216 k-points, 8-point q-mesh, 4,096-point fine k- and q-mesh): 34 min on 16 vCPUs (Intel Xeon).", "r²SCAN DFPT electron–phonon coupling with its ground state, Boltzmann resistivity and Eliashberg equations, 2 runs (6 atoms, 216 k-points, 8-point q-mesh): 15 min (13,824-point fine k- and q-mesh) and 18 min (32,768-point fine k- and q-mesh) on 60 vCPUs (Intel Xeon).", "Together these used 42 vCPU-hours."]}}